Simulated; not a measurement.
{"formula": "Ta2O5", "space_group": "Cmcm", "property": "spin–orbit splittings at the band edges", "method": {"name": "r²SCAN with spin–orbit coupling", "program": "dft", "known_error": "In our tests on 11 semiconductors with no atom heavier than tellurium, r²SCAN's split-off energies were typically 5% under the measured ones (in Carrier and Wei, arXiv:cond-mat/0403409), while its gaps are usually too narrow, and its spin splittings have had only one test against measurement (Sakano et al., arXiv:1205.3005)."}, "notes": ["The bands, and so the gap, were made self-consistent with spin–orbit coupling, with no atom moved.", "The crystal has an inversion, which with time reversal keeps every level twofold, so no band's spins are split.", "Coordinates of k are in the reciprocal axes of the conventional cell.", "The remaining notes are on the crystal's structure and ground state.", "In a wide-gap oxide of Ti, V, Nb, Ta, Mo or W, the gap in r²SCAN is typically 0 to 15% below the measured edge of absorption, by our tests."], "caution": "The crystal's structure or ground state is in some doubt; see the notes after the results.", "values": {"r²SCAN_gap_without_the_coupling_eV": 3.64, "r²SCAN_gap_with_the_coupling_eV": 3.63, "valence_top_at": "Γ", "conduction_bottom_at": "zone-boundary point k = (0, 1, 0)", "valence_spin_splitting_meV": 0, "valence_spin_splitting_coefficient_α_eV_Å": 0, "conduction_spin_splitting_meV": 0, "conduction_spin_splitting_coefficient_α_eV_Å": 0}, "measured": ["Measured on Ta2O5 (phase not stated): band gap 4.0 eV.", "Measured on Ta2O5 (phase not stated): band gap 3.9 eV."], "structure": {"cell": {"a": 3.805, "b": 10.021, "c": 10.308}, "sites": [["Ta", "8f", 0, 0.1319, 0.0731], ["O", "4c", 0, 0.1904, 0.25], ["O", "8f", 0, 0.0465, 0.6108], ["O", "8f", 0, 0.3206, 0.5438]], "relaxed_in": "r²SCAN", "starting_structure": "a calculated one from the Alexandria database"}, "ground_state": {"method": "r²SCAN", "program": "dft", "energy_above_hull_meV_per_atom": 79, "magnetic_order": "none"}, "notes_on_the_results": {"notes": ["Without the coupling, neither edge is a threefold level that lies clear of the other bands, so no split-off energy is given.", "The remaining notes are on the crystal's structure and ground state.", "The crystal lies 79 meV per atom above another structure of this formula, one built by analogy with a form of Nb₂O₅, in space group C2/c.", "Another structure of this formula, one from the Materials Project in space group C2/m, lies 65 meV per atom below the crystal."]}, "run_times": {"this_property": ["r²SCAN+SOC single point with band energies (14 atoms, 48 k-points, with a search for the band edges over many further k-points): 13 s on 16 vCPUs (AMD EPYC)."]}}